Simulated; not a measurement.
{"formula": "SrPd2GaSb", "space_group": "P4/nmm", "property": "plasma frequency and Fermi velocity", "method": {"name": "r²SCAN", "program": "The DFT code and BoltzTraP2 26.3.1", "known_error": "In our tests on 28 metals, its plasma frequencies missed the measured ones by 13% in the median and were mostly too high, most of all in the magnets Fe and FeSn, at 1.7 and 2.6 times the measured."}, "notes": ["BoltzTraP2 interpolated the bands from 600 irreducible k-points. The sums over the Fermi surface are at 300 K, without spin–orbit coupling. The plasma frequency is Drude's, unscreened. All electrons are taken to have one mean free path λ, which isn't calculated. Correlations that make electrons heavier are left out."], "values": {"plasma_frequency_eV": 4.55, "rms_fermi_velocity_1e5_m_per_s": 5.49, "resistivity_times_mean_free_path_1e-16_ohm_m2": 14.1, "lowest_plasma_frequency_eV": 4.27, "highest_plasma_frequency_eV": 4.69, "resistivity_times_mean_free_path_along_best_axis_1e-16_ohm_m2": 12.7, "resistivity_times_mean_free_path_along_worst_axis_1e-16_ohm_m2": 18.1}, "structure": {"origin_choice": 2, "cell": {"a": 4.572, "c": 10.345}, "sites": [["Sr", "2c", 0.25, 0.25, 0.2484], ["Pd", "2a", 0.75, 0.25, 0], ["Pd", "2c", 0.25, 0.25, 0.6039], ["Ga", "2b", 0.75, 0.25, 0.5], ["Sb", "2c", 0.25, 0.25, 0.8608]], "relaxed_in": "r²SCAN", "starting_structure": "a calculated one from the Open Quantum Materials Database"}, "ground_state": {"method": "r²SCAN", "program": "dft", "energy_above_hull_meV_per_atom": 59, "magnetic_order": "none"}, "notes_on_the_results": {"notes": ["The plasma frequency is 4.69 eV in the ab plane and 4.27 along c, with a root mean square of 4.55. On their own k-mesh, these sums have 0.57 states per eV and atom at the Fermi level.", "The resistivity times λ is 12.7 × 10⁻¹⁶ Ω m² in the ab plane and 18.1 along c, with a harmonic mean of 14.1."]}, "run_times": {"this_property": ["r²SCAN single point with band energies (10 atoms, 196 k-points, bands at 50 k-points): 18 s on 4 vCPUs (AMD EPYC).", "r²SCAN single point with band energies, 6 runs (10 atoms, 196 k-points): from 10 s (bands at 252 k-points) to 20 s (bands at 320 k-points) on 16 vCPUs (AMD EPYC), summing to 87 s.", "BoltzTraP2, band interpolation and Boltzmann transport, 4 runs (10 atoms, 8 bands): from 7 s (50 irreducible k-points) to 10 s (600 irreducible k-points) on 4 vCPUs (AMD EPYC), summing to 32 s.", "Together these used 27 vCPU-minutes."]}}